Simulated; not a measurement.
{"formula": "LaMoO4", "space_group": "Cmcm", "property": "band gap", "method": {"name": "HSE06, without phonons or spin–orbit coupling", "program": "dft", "known_error": "In our one test on a magnet of a 4d or 5d metal HSE06's gap was about 2 eV wider than the measured one, and in 44 magnetic insulators of 3d metals it missed by 0.7 eV on average."}, "notes": ["Those differ slightly, which adds to the error of any difference between the runs, and can by itself fail a check.", "Whether the gap is direct is judged in the zone of the magnetic cell, which is twice as large as the crystal's primitive cell and folds its bands.", "An atomic sphere holds only a third to three quarters of a 4d or 5d ion's spin.", "The remaining notes are on the crystal's structure and ground state.", "The gap in r²SCAN+U may be too narrow, but a U on Mo or W can also open a gap in a crystal that is really a metal.", "r²SCAN+U can choose the wrong magnetic order, or give one to a crystal that really has none.", "A U can give moments to a compound with one d electron that really has none, as it does the metal SrVO₃, and VO₂, whose ions really pair."], "caution": "Some of these results are doubtful; see the notes after them.", "structure": {"cell": {"a": 3.953, "b": 10.797, "c": 8.573}, "sites": [["La", "4a", 0, 0, 0], ["Mo", "4c", 0, 0.2988, 0.25], ["O", "4c", 0, 0.134, 0.25], ["O", "4c", 0, 0.8479, 0.25], ["O", "8f", 0, 0.3808, 0.0564]], "relaxed_in": "r²SCAN+U (U = 2.7 eV on Mo)", "starting_structure": "a calculated one from the Alexandria database"}, "values": {"band_gap_eV": 1.9, "gap_type": "indirect", "least_direct_gap_eV": 2.0, "sizes_of_the_largest_moments_within_atomic_spheres_μB": {"Mo": 0.44}}, "ground_state": {"method": "r²SCAN+U", "program": "dft", "energy_above_hull_meV_per_atom": 54, "band_gap_eV": 1.51, "magnetic_order": "antiferromagnetic"}, "notes_on_the_results": {"notes": ["HSE06 can hold up moments and open a false gap in a compound of a 4d or 5d metal that is really a metal, as many ruthenates and molybdates are.", "The remaining notes are on the crystal's structure and ground state.", "The crystal's relaxation began in space group P2_1/c with 24 atoms in the primitive cell, and ended within 0.03 Å of the higher symmetry of space group Cmcm.", "Another structure of this formula, one from Alexandria in space group C2/c, lies 44 meV per atom below the crystal."]}, "run_times": {"this_property": ["HSE06 single point with band energies (24 atoms, 24 k-points, bands at 6 k-points, spin-polarised): 1.9 min on 16 vCPUs (AMD EPYC).", "PBEsol+U single point, 2 runs (24 atoms, 6 k-points, spin-polarised): 12 to 13 s each on 4 vCPUs (AMD EPYC).", "PBEsol+U search for the lowest filling of the orbitals (24 atoms, 6 k-points, spin-polarised, light settings): 80 s on 4 vCPUs (AMD EPYC).", "HSE06 single point with band energies (24 atoms, 24 k-points, bands at 6 k-points, spin-polarised): 15 min on 16 vCPUs (AMD EPYC).", "Together these used 4.7 vCPU-hours."]}}